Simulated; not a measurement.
{"formula": "Ga2S3", "space_group": "Cc", "property": "large polarons", "method": {"name": "r²SCAN, by Fröhlich's model and Feynman's solution of it, from the band masses, the Born charges and the vibrations at Γ", "program": "dft", "known_error": "In our tests on six simple semiconductors and halides, the electrons' coupling lay within 20% of the value that follows from measurements in five (listed by Devreese, arXiv:cond-mat/0004497) and was half of it in CuCl (whose measured phonon we took from memory), and holes, edges of d or f bands and compounds of Pb, Bi or Po weren't tested."}, "notes": ["Masses are in electron masses, at the polar phonons' energy from each band edge, and α is the Fröhlich coupling. The model leaves out short-range forces, which can trap a carrier whatever its α.", "The remaining notes are on the crystal's structure and ground state.", "The gap in r²SCAN is typically 20 to 30% too narrow, by our tests."], "structure": {"cell": {"a": 11.254, "b": 6.458, "c": 7.059, "beta": 121.07}, "sites": [["Ga", "4a", 0, 0.0664, 0], ["Ga", "4a", 0.1591, 0.4023, 0.4903], ["S", "4a", 0.0303, 0.4128, 0.1076], ["S", "4a", 0.2021, 0.0893, 0.6343], ["S", "4a", 0.3631, 0.413, 0.117]], "relaxed_in": "r²SCAN", "starting_structure": "a measured one from the Crystallography Open Database"}, "values": {"electron_frohlich_coupling": 0.829, "electron_polaron_binding_meV": 28, "electron_polaron_mass_m_e": 0.34, "hole_frohlich_coupling": 2.0, "hole_polaron_binding_meV": 72, "hole_polaron_mass_m_e": 2.6, "mean_longitudinal_polar_phonon_meV": 33}, "ground_state": {"method": "r²SCAN", "program": "dft", "energy_above_hull_meV_per_atom": 0, "magnetic_order": "none"}, "notes_on_the_results": {"notes": ["ε∞ is 5.47 and ε₀ is 9.33, and 1/ε∞ − 1/ε₀, as a mean over directions, is 0.0744. The longitudinal polar modes that screen most lie between 12 and 53 meV. One mean stands for them only roughly.", "Electrons, at Γ: the conductivity mass is 0.29, and α uses ⟨√m⟩² = 0.29. Summed over the polar modes, α is 0.83, and with a mean phonon of 34 meV the length √(ħ/2mω) is 19.9 Å. The polaron is bound by 28.2 meV, and its mass is 0.34.", "Holes, at Γ: the conductivity mass is 1.3, and α uses ⟨√m⟩² = 1.9. Summed over the polar modes, α is 2.00, and with a mean phonon of 35 meV the length √(ħ/2mω) is 7.5 Å. The polaron is bound by 71.7 meV, and its mass is 2.6. With the band's anisotropy, the coupling adds to the polaron's mass, to first order, as α = 3.55 would in a round band. By direction and band, the masses run from about 0.35 to 15 or more, so one mass stands for them only roughly. The band is no ellipsoid, and by a rough estimate its warping could change the polaron's mass by a tenth to a fifth.", "Each band within 0.12 eV of an edge is calculated out to 0.4 Å⁻¹ from it, and interpolated smoothly between the calculated directions. The conductivity mass is from the carriers' mean squared speed in those bands, by Boltzmann's weights. Their kT is set to two fifths of the phonons' energy, so that a parabolic band's current would be carried at that energy.", "For the coupling and the range of masses, a band is taken as a parabola in each direction, which understates α and the polaron's mass where it flattens further out. Where it doesn't reach the phonons' energy, the parabola is fitted where it comes nearest to that, and is rough. In the coupling, a split-off band counts by its Boltzmann factor at 300 K, or is left out if it's over 0.04 eV away and flat in some direction. A polaron's mass is the conductivity mass times the factor that Feynman's whole solution gives for the ellipsoid that best fits its band."]}, "run_times": {"this_property": ["r²SCAN DFPT Γ-point phonons, permittivity and Born charges with their ground state (10 atoms, 72 k-points, 192-point k-mesh for the field's response in a reduced basis): 3.8 min on 16 vCPUs (AMD EPYC).", "r²SCAN single point with band energies (10 atoms, 48 k-points, bands at 105 k-points): 8 s on 16 vCPUs (AMD EPYC).", "Together these used 63 vCPU-minutes."]}}